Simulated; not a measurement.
{"formula": "Cu2MgGeTe4", "space_group": "I-42m", "property": "Seebeck coefficient against doping and temperature", "of": {"carriers": "electrons"}, "method": {"name": "Boltzmann equation at a constant relaxation time, on r²SCAN's bands with spin–orbit coupling and without rVV10", "program": "Our DFT code and BoltzTraP2 26.3.1", "known_error": "In our tests on 18 doped crystals with gaps under 1 eV in r²SCAN, it missed 76 measured coefficients by 24 μV/K in the median, and nine in ten by under 100."}, "notes": ["BoltzTraP2 interpolated the bands from 144 k-points that symmetry leaves distinct, and misses further points near the edges by about 1 meV.", "Each mass is that of one parabolic band with as many electrons and the same conductivity or Seebeck coefficient. Those are of the electrons alone, and count the undoped crystal's own among them.", "The values without an axis are for grains of all orientations side by side.", "While one sign of carrier conducts, the coefficient depends on how the relaxation time changes with energy, and not on its length. The second set of values has scattering in proportion to the density of states, which in doped crystals missed measurements by more, nearly always falling short, and sometimes had the wrong sign.", "The highest power factor is sought among the dopings of 10¹⁷ to 10²¹ per cm³ that give the coefficient the carriers' own sign, and leave the Fermi level within 0.5 eV of the gap.", "Doping only moves the Fermi level in the static crystal's bands, which is crude at 10²¹ per cm³. Phonon drag and polarons are left out, and whether the crystal can be so doped or so heated isn't calculated.", "The remaining notes are on the crystal's structure and ground state.", "The ground state's two gaps alone don't show whether spin–orbit coupling has inverted the bands.", "r²SCAN+rVV10 puts Cu's and Ag's filled d levels too high, so such a compound's gap is typically 0.6 to 1.1 eV too narrow, and can close.", "With spin–orbit coupling a gap in r²SCAN+rVV10 is usually too narrow, unless the bands are inverted, so it needn't be nearer the real one than the gap without."], "caution": "Some of these results are doubtful; see the notes after them.", "structure": {"cell": {"a": 6.142, "c": 11.887}, "sites": [["Cu", "4d", 0, 0.5, 0.25], ["Mg", "2a", 0, 0, 0], ["Ge", "2b", 0, 0, 0.5], ["Te", "8i", 0.2379, 0.2379, 0.3636]], "relaxed_in": "r²SCAN+rVV10", "starting_structure": "a calculated one from the Alexandria database"}, "values": {"net_doping_per_cm3": [1e+18, 1e+19, 1e+20, 1e+21], "seebeck_coefficient_microvolt_per_K": {"300 K": [-401, -228, -82, -36], "600 K": [-66, -239, -154, -68], "900 K": [0, -60, -192, -90]}, "seebeck_coefficient_with_scattering_by_density_of_states_microvolt_per_K": {"300 K": [-347, -171, -30, 13], "600 K": [-77, -184, -75, 23], "900 K": [-14, -50, -102, 12]}, "seebeck_coefficient_by_axis_microvolt_per_K": {"a": {"300 K": [-406, -230, -85, -38], "600 K": [-101, -255, -162, -71], "900 K": [-36, -96, -205, -95]}, "c": {"300 K": [-390, -223, -73, -22], "600 K": [20, -190, -128, -43], "900 K": [94, 38, -144, -61]}}, "conductivity_over_relaxation_time_1e18_per_ohm_m_s": {"300 K": [0.081, 0.78, 6.7, 29], "600 K": [0.49, 0.81, 5.6, 28], "900 K": [1.8, 1.9, 4.6, 25]}, "conductivity_over_relaxation_time_by_axis_1e18_per_ohm_m_s": {"a": {"300 K": [0.089, 0.86, 7.5, 38], "600 K": [0.52, 0.9, 6.4, 36], "900 K": [1.9, 2.0, 5.5, 32]}, "c": {"300 K": [0.065, 0.62, 5.0, 9.7], "600 K": [0.43, 0.62, 3.8, 11], "900 K": [1.5, 1.5, 2.9, 10]}}, "undoped_seebeck_coefficient_microvolt_per_K": {"300 K": -66, "600 K": -27, "900 K": 7}, "undoped_seebeck_coefficient_with_scattering_by_density_of_states_microvolt_per_K": {"300 K": -99, "600 K": -49, "900 K": -9}, "undoped_seebeck_coefficient_by_axis_microvolt_per_K": {"a": {"300 K": -109, "600 K": -63, "900 K": -29}, "c": {"300 K": 31, "600 K": 58, "900 K": 100}}, "undoped_conductivity_over_relaxation_time_1e18_per_ohm_m_s": {"300 K": 0.019, "600 K": 0.49, "900 K": 1.8}, "undoped_conductivity_over_relaxation_time_by_axis_1e18_per_ohm_m_s": {"a": {"300 K": 0.02, "600 K": 0.51, "900 K": 1.9}, "c": {"300 K": 0.018, "600 K": 0.43, "900 K": 1.5}}, "undoped_carriers_of_each_sign_per_cm3": {"300 K": 1.4e+17, "600 K": 4.1e+18, "900 K": 1.9e+19}, "fermi_level_above_the_conduction_band_bottom_eV": {"300 K": [-0.06, 0.0, 0.12, 0.34], "600 K": [-0.11, -0.06, 0.09, 0.32], "900 K": [-0.11, -0.1, 0.03, 0.29]}, "conductivity_mass_in_electron_masses": {"300 K": [0.36, 0.36, 0.42, 0.98], "600 K": [0.43, 0.44, 0.51, 1.0], "900 K": [0.59, 0.59, 0.65, 1.1]}, "seebeck_mass_in_electron_masses": {"300 K": [0.56, 0.57, 0.62, 1.2], "600 K": [0.63, 0.64, 0.69, 1.2], "900 K": [0.76, 0.76, 0.8, 1.1]}, "highest_power_factor_over_relaxation_time_1e10_W_per_m_K2_s": {"300 K": 5.0, "600 K": 13, "900 K": 23}, "doping_at_that_power_factor_per_cm3": {"300 K": 4e+19, "600 K": 1e+20, "900 K": 4e+20}, "seebeck_coefficient_at_that_power_factor_microvolt_per_K": {"300 K": -135, "600 K": -133, "900 K": -131}, "gap_of_these_bands_eV": 0.23}, "ground_state": {"method": "r²SCAN+rVV10", "program": "our DFT code", "energy_above_hull_meV_per_atom": 31, "magnetic_order": "none"}, "repeats": [{"of": "Boltzmann transport at a constant relaxation time", "report": ["It rests on VASP's bands in r²SCAN, with spin–orbit coupling. Only the bands were repeated. Any amount by which they were moved apart is set by the first code's gaps, and is unchecked. The interpolation, the sums and what is assumed of the scattering are the same for both codes.", "The bands then have a gap of 0.22 eV.", "At the same dopings, the Seebeck coefficients in μV/K are −399, −227, −81 and −36 at 300 K; −69, −237, −152 and −67 at 600 K; −2, −62, −190 and −90 at 900 K.", "Undoped, the coefficient is −72 at 300 K; −30 at 600 K; 5 at 900 K.", "The doped conductivities over the relaxation time, in 10¹⁸/(Ω m s), are 0.083, 0.8, 6.8 and 29 at 300 K; 0.51, 0.83, 5.7 and 28 at 600 K; 1.8, 1.9, 4.7 and 25 at 900 K."], "run_times": {"this_calculation": ["BoltzTraP2, band interpolation and Boltzmann transport (8 atoms, 10 bands, 144 irreducible k-points): 9 s on 4 vCPUs (AMD EPYC).", "BoltzTraP2, band interpolation and search for valleys (8 atoms, 10 bands, 144 irreducible k-points): 7 s on 4 vCPUs (AMD EPYC)."]}}], "notes_on_the_results": {"notes": ["The undoped crystal's own electrons and holes change the coefficient by 10 μV/K or more up to 10¹⁸ per cm³ at 300 K, up to 10¹⁹ at 600 K and up to 10²⁰ at 900 K, and the second set's often at heavier doping and lower temperature too. Those values hang on the gap, and on giving electrons and holes the same relaxation time. r²SCAN usually makes a gap too narrow. HSE06 gives these bands a gap of 0.71 eV.", "The bands have a gap of 0.23 eV, against a gap of 0.38 eV without spin–orbit coupling.", "Within 0.3 eV of their bottom, the conduction bands have minima at the zone-boundary point k = (0.5, 0.5, 0) (2 valleys), at Γ (one valley, 0.03 eV higher) and at the zone-boundary point k = (0, 0, 1) (one valley, 0.29 eV higher). Here k is in the reciprocal axes of the conventional cell. Valleys with a barrier of under 15 meV between them count as one.", "The undoped values hang on the gap, and the coefficient above all on the assumption that electrons and holes have the same relaxation time. At 900 K the two sets disagree even in its sign, so the bands alone don't settle it."]}, "run_times": {"this_property": ["Our DFT code, r²SCAN single point, 2 runs (8 atoms): 12 s (75 k-points) and 17 s (200 k-points) on 4 vCPUs (Intel Xeon 6975P-C).", "Our DFT code, r²SCAN single point with band energies, 2 runs (8 atoms, 5×5×5 k-mesh): 22 s (bands at 7 k-points) and 72 s (bands at 70 k-points) on 4 vCPUs.", "Our DFT code, r²SCAN+SOC single point with band energies, 3 runs (8 atoms, 75 k-points): from 23 s (bands at 27 k-points) to 42 s (bands at 80 k-points) on 16 vCPUs (AMD EPYC), summing to 1.7 min.", "Our DFT code, r²SCAN+SOC single point with band energies (8 atoms, 75 k-points, bands at 8 k-points): 35 s on 4 vCPUs (AMD EPYC).", "BoltzTraP2, band interpolation and Boltzmann transport (8 atoms, 10 bands, 144 irreducible k-points): 10 s on 4 vCPUs (Intel Xeon).", "BoltzTraP2, band interpolation and search for valleys (8 atoms, 10 bands, 144 irreducible k-points): 10 s on 4 vCPUs (Intel Xeon).", "Together these used 39 vCPU-minutes."]}}